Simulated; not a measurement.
{"material": "amorphous SiO₂/largely crystalline HfO₂ with an oxide layer of 75% Sm and 25% P", "family": "dipole layers between amorphous silica and largely crystalline hafnia", "design": {"dopant": "Sm", "codopant": "P", "share": 25}, "added_cations_1e14_per_cm2": {"P": 1.81, "Sm": 5.44}, "method": "Learned potentials made this structure. NEP89 quenched the two films, and PET-MAD relaxed them, and then, with every mass set to 25 u, melted the middle of the stack at 5000 K, held it at 3200 K for 4.5 ps, cooled it to 1400 K in 9 ps and then to 100 K, and relaxed it. r²SCAN in our DFT code at 500 eV (PAW, Γ point, dipole correction) then relaxed it for up to 12 steps, towards 0.12 eV/Å. Atoms tagged 0 stayed where the potentials put them, and those tagged 2 moved as one body. The undoped stacks' and crystalline oxides' values were calculated beforehand in our DFT code, with the same PAW files. A threshold shift is the vacuum step of a blank, which is the same stack with a layer of HfO₂, less this stack's. The learned potential is poor for open 4f shells, so it melted Y in place of Sm, and only the DFT relaxation tells the two apart. There Sm is trivalent, with its 4f electrons held in the core, so their levels are left out of the gap. In trials with P alone, no chain of bonds joined the silica to the hafnia in 3 of 16 cells. The shift of such a cell is that of two separate faces with the oxide between them, and not of a bonded gate stack.", "check_against_measurements": "This method missed its check: for six elements, differences between mean shifts were 0.32 V off, where 0.25 was allowed and predicting no change gives 0.44. That supports a large change's direction, and not its size. The other quantities are unchecked. No measured shift was compared for P. No measured shift was compared for Sm.", "limits": "There is no silicon channel, gate metal or fixed charge, and the layer was put at the interface by hand. The potentials have no explicit long-range electrostatics. PET-MAD's energies favour large dipoles more than r²SCAN's do, so it probably exaggerates differences between layers. The slab's free faces can set its gap. The melt's height is fixed by an assumed volume for each oxide, which the added thickness mostly repeats.", "note": "This is one small glass. Its step scatters from glass to glass by 0.6 to 1.2 V, depending on the layer, so only the mean of many is a prediction. A state's shares are as our DFT code divides it among the atoms, and another division would give other shares.", "caution": "Some of these results are doubtful; see the notes after them.", "zero_of_the_shifts": "The blank only adds HfO₂ to HfO₂, which should shift nothing, yet its vacuum step lies 0.26 ± 0.05 V from that of the stack with no layer, for an unknown cause. So the zero of these shifts is unsure by about that much, and those from the blank were mostly more negative than the measured ones.", "threshold_shift_of_all_cells_V": {"mean": -0.531, "standard_error": 0.08, "cells": 126, "mean_from_the_stack_with_no_layer": -0.278}, "r2SCAN": {"vacuum_step_hafnia_less_silica_eV": -0.516, "slab_gap_eV": 4.051, "highest_filled_state_shares": {"O": 0.96, "Si": 0.0, "Hf": 0.04, "Sm": 0.0, "P": 0.0}, "lowest_empty_state_shares": {"O": 0.62, "Si": 0.25, "Hf": 0.08, "Sm": 0.05, "P": 0.0}, "threshold_shift_V": -1.004, "largest_force_left_eV_per_angstrom": 0.11, "dopants": {"P": {"effective_coordination_number": 3.98, "oxygen_bond_angstrom": 1.544, "share_of_its_oxygens_on_Si": 0.12, "share_of_its_oxygens_on_Hf": 0.75}, "Sm": {"effective_coordination_number": 5.22, "oxygen_bond_angstrom": 2.319, "share_of_its_oxygens_on_Si": 0.41, "share_of_its_oxygens_on_Hf": 0.55}}, "Si_O_Si_bridges": 43, "oxygens_on_one_Si": 10, "O_O_bonds": 0}, "structure_from_the_learned_potentials": {"cell_angstrom": [10.5, 10.5, 30.0], "elements": "O Si O Si O O O Si O O Si Si O O Si Si O Si O Si O O O O O O Si O O Si Si O Si O O O O O O O O O Si O Si Si Si Si O O O O O O O O Si Si O O O O Si Si O O Si O O O O Si O O Hf O Hf O O O O O O O Hf Hf O Hf O O O O O O O O O O O Hf O Hf O O O Hf Hf O Hf O Hf O O O O Hf O O O O O Hf Hf Hf O Hf O Hf O O O O O Hf Hf O Hf Hf Hf O Hf O Hf O O O O O Sm O O Sm Sm O O O Sm O P Sm Sm O O O P O", "tags": "1001101011100111000101100011100111001000000110010111100010001011001111101211211111111112221221112222222121112221222121212221111122212112222111221111111111111111111111", "positions_angstrom": [[6.438, 2.0, 12.427], [8.084, 5.656, 6.739], [2.458, 1.23, 7.936], [0.477, 0.93, 12.383], [4.191, 6.666, 10.142], [4.621, 7.228, 5.644], [2.032, 2.981, 10.058], [8.967, 0.831, 7.324], [4.799, 6.886, 15.906], [3.456, 8.889, 11.877], [0.84, 3.614, 10.998], [7.81, 8.662, 6.941], [7.625, 8.585, 8.574], [3.641, 6.21, 12.525], [3.328, 7.333, 11.384], [6.998, 9.421, 9.787], [8.011, 5.58, 8.368], [2.859, 3.557, 5.906], [8.404, 7.239, 6.412], [3.319, 4.593, 12.53], [5.014, 1.647, 7.382], [5.472, 8.536, 13.665], [7.293, 6.966, 12.773], [6.356, 9.006, 6.309], [0.539, 3.223, 8.104], [4.599, 8.04, 8.108], [5.216, 2.194, 11.406], [8.51, 6.126, 10.854], [4.053, 0.216, 13.965], [5.016, 5.669, 6.058], [3.93, 6.607, 8.534], [6.366, 8.903, 11.174], [1.237, 7.383, 9.357], [1.721, 4.591, 11.988], [9.648, 1.973, 6.375], [4.716, 5.544, 7.636], [0.33, 0.031, 11.066], [10.43, 6.488, 9.092], [6.643, 5.344, 5.974], [5.637, 10.237, 8.898], [2.336, 6.854, 8.292], [2.965, 3.714, 7.518], [6.07, 1.26, 8.529], [8.872, 4.892, 13.327], [3.444, 10.412, 12.507], [10.417, 3.417, 6.585], [4.815, 8.59, 6.578], [6.745, 8.495, 12.74], [9.85, 0.458, 8.618], [7.871, 9.414, 13.561], [8.567, 9.77, 10.37], [0.278, 2.48, 11.996], [1.784, 7.178, 10.872], [3.967, 4.629, 5.312], [7.546, 1.38, 7.882], [0.984, 8.976, 9.184], [4.592, 0.398, 15.461], [3.644, 0.997, 6.794], [3.87, 9.921, 6.363], [9.304, 4.615, 6.355], [4.168, 0.928, 11.472], [1.226, 3.705, 5.603], [9.22, 5.539, 9.556], [8.705, 6.268, 12.452], [8.76, 9.914, 6.536], [3.258, 1.998, 5.547], [10.144, 9.918, 9.775], [1.932, 0.43, 12.856], [5.819, 2.205, 9.858], [4.325, 3.576, 11.766], [9.928, 0.586, 13.555], [2.073, 2.758, 8.47], [5.44, 4.895, 19.944], [3.178, 9.043, 22.867], [7.764, 4.836, 15.023], [8.38, 7.884, 21.001], [1.426, 7.929, 23.152], [1.412, 7.797, 20.994], [9.624, 10.33, 18.966], [3.252, 10.144, 20.316], [7.815, 4.92, 17.161], [7.839, 6.862, 15.403], [8.293, 2.835, 15.501], [6.901, 2.273, 18.587], [3.035, 1.62, 20.42], [3.194, 8.184, 20.135], [7.336, 7.045, 18.813], [10.176, 0.016, 24.255], [8.425, 4.113, 24.681], [4.924, 4.113, 24.688], [9.963, 7.694, 18.764], [8.428, 1.307, 24.63], [1.428, 9.367, 24.679], [4.879, 2.24, 20.963], [2.392, 5.739, 16.218], [6.186, 0.615, 15.412], [10.175, 9.043, 22.866], [8.425, 9.365, 24.681], [4.926, 6.556, 24.631], [3.177, 5.263, 24.257], [10.173, 1.266, 22.67], [3.178, 0.012, 24.258], [1.423, 6.557, 24.624], [7.823, 8.865, 17.248], [1.422, 1.309, 24.627], [0.478, 9.432, 17.873], [10.065, 3.579, 20.495], [8.413, 2.528, 21.017], [6.676, 0.014, 24.257], [3.178, 3.793, 22.866], [8.424, 2.678, 23.155], [5.065, 7.645, 20.891], [6.672, 3.794, 22.868], [3.178, 1.266, 22.675], [4.926, 9.364, 24.684], [8.269, 3.059, 17.5], [6.671, 6.517, 22.675], [6.709, 10.248, 19.958], [6.674, 9.045, 22.865], [1.296, 2.55, 20.998], [10.176, 6.515, 22.671], [8.425, 7.928, 23.155], [6.674, 5.262, 24.259], [8.771, 6.899, 17.158], [3.188, 3.721, 19.417], [10.156, 6.768, 20.571], [4.382, 9.55, 16.323], [6.749, 6.33, 20.549], [1.429, 4.115, 24.681], [3.177, 6.516, 22.673], [4.929, 1.307, 24.633], [5.929, 4.449, 14.702], [8.427, 6.554, 24.625], [4.31, 5.03, 15.702], [8.064, 9.082, 19.222], [10.177, 3.791, 22.866], [4.926, 7.926, 23.156], [1.428, 2.677, 23.154], [10.177, 5.263, 24.254], [0.65, 5.2, 19.852], [6.7, 1.606, 20.447], [2.212, 8.491, 18.293], [4.925, 2.676, 23.158], [6.674, 1.268, 22.673], [9.965, 3.209, 18.527], [10.058, 4.26, 10.234], [1.596, 7.791, 14.467], [4.638, 4.474, 17.601], [7.681, 1.212, 13.927], [10.229, 8.492, 16.321], [1.604, 2.826, 16.611], [0.993, 5.76, 14.375], [6.304, 8.546, 15.65], [3.657, 1.555, 16.208], [9.991, 7.108, 12.968], [3.081, 4.356, 14.116], [10.194, 8.912, 14.163], [8.662, 5.248, 20.624], [4.181, 4.826, 19.048], [1.247, 4.677, 17.764], [2.899, 7.947, 16.189], [1.44, 0.261, 16.49], [10.221, 5.586, 16.315], [3.44, 6.183, 19.036], [2.26, 1.504, 16.943], [2.444, 1.32, 18.446]]}, "structure_after_r2SCAN": {"cell_angstrom": [10.5, 10.5, 30.0], "elements": "O Si O Si O O O Si O O Si Si O O Si Si O Si O Si O O O O O O Si O O Si Si O Si O O O O O O O O O Si O Si Si Si Si O O O O O O O O Si Si O O O O Si Si O O Si O O O O Si O O Hf O Hf O O O O O O O Hf Hf O Hf O O O O O O O O O O O Hf O Hf O O O Hf Hf O Hf O Hf O O O O Hf O O O O O Hf Hf Hf O Hf O Hf O O O O O Hf Hf O Hf Hf Hf O Hf O Hf O O O O O Sm O O Sm Sm O O O Sm O P Sm Sm O O O P O", "tags": "1001101011100111000101100011100111001000000110010111100010001011001111101211211111111112221221112222222121112221222121212221111122212112222111221111111111111111111111", "positions_angstrom": [[6.301, 1.913, 12.372], [8.084, 5.656, 6.739], [2.458, 1.23, 7.936], [0.442, 0.878, 12.415], [4.179, 6.657, 10.14], [4.621, 7.228, 5.644], [2.01, 2.934, 10.056], [8.967, 0.831, 7.324], [4.644, 6.55, 15.92], [3.415, 8.871, 11.836], [0.818, 3.566, 10.988], [7.81, 8.662, 6.941], [7.625, 8.585, 8.574], [3.622, 6.161, 12.506], [3.306, 7.302, 11.389], [6.998, 9.405, 9.79], [8.011, 5.58, 8.368], [2.859, 3.557, 5.906], [8.404, 7.239, 6.412], [3.283, 4.56, 12.471], [5.014, 1.647, 7.382], [5.345, 8.389, 13.584], [7.108, 6.75, 12.731], [6.356, 9.006, 6.309], [0.539, 3.223, 8.104], [4.599, 8.04, 8.108], [5.106, 2.167, 11.346], [8.47, 6.04, 10.851], [4.119, 0.205, 13.872], [5.016, 5.669, 6.058], [3.93, 6.607, 8.534], [6.368, 8.813, 11.146], [1.236, 7.383, 9.356], [1.684, 4.59, 11.929], [9.648, 1.973, 6.375], [4.716, 5.544, 7.636], [0.355, 0.075, 11.031], [10.43, 6.488, 9.092], [6.643, 5.344, 5.974], [5.637, 10.237, 8.898], [2.336, 6.854, 8.292], [2.965, 3.714, 7.518], [6.07, 1.26, 8.529], [8.69, 4.662, 13.293], [3.383, 10.386, 12.475], [10.417, 3.417, 6.585], [4.815, 8.59, 6.578], [6.644, 8.306, 12.703], [9.85, 0.458, 8.618], [7.784, 9.158, 13.57], [8.568, 9.767, 10.376], [0.323, 2.453, 12.053], [1.763, 7.157, 10.87], [3.967, 4.629, 5.312], [7.546, 1.38, 7.882], [0.984, 8.976, 9.184], [4.453, 0.173, 15.444], [3.644, 0.997, 6.794], [3.87, 9.921, 6.363], [9.304, 4.615, 6.355], [4.002, 0.943, 11.406], [1.226, 3.705, 5.603], [9.222, 5.52, 9.555], [8.541, 6.071, 12.466], [8.76, 9.914, 6.536], [3.258, 1.998, 5.547], [10.149, 9.923, 9.775], [1.86, 0.295, 12.948], [5.763, 2.208, 9.828], [4.285, 3.585, 11.659], [9.825, 0.49, 13.498], [2.073, 2.758, 8.47], [5.206, 4.466, 19.933], [2.905, 8.564, 22.885], [7.652, 4.492, 15.047], [8.13, 7.431, 21.025], [1.153, 7.45, 23.171], [1.135, 7.347, 21.03], [9.463, 9.885, 19.095], [3.033, 9.704, 20.349], [7.613, 4.554, 17.204], [7.669, 6.491, 15.424], [8.172, 2.515, 15.528], [6.643, 1.883, 18.612], [2.779, 1.166, 20.438], [2.942, 7.741, 20.236], [7.107, 6.67, 18.819], [9.904, -0.463, 24.274], [8.152, 3.634, 24.7], [4.651, 3.634, 24.707], [9.78, 7.248, 18.804], [8.155, 0.828, 24.648], [1.155, 8.888, 24.697], [4.61, 1.785, 20.979], [2.212, 5.343, 16.182], [6.048, 0.382, 15.544], [9.903, 8.564, 22.884], [8.152, 8.886, 24.699], [4.653, 6.077, 24.65], [2.905, 4.784, 24.276], [9.9, 0.787, 22.689], [2.905, -0.467, 24.276], [1.15, 6.078, 24.642], [7.756, 8.505, 17.29], [1.149, 0.83, 24.646], [0.293, 8.999, 17.98], [9.796, 3.09, 20.522], [8.141, 2.066, 21.047], [6.403, -0.465, 24.276], [2.906, 3.314, 22.885], [8.152, 2.198, 23.174], [4.815, 7.189, 20.917], [6.399, 3.315, 22.886], [2.905, 0.787, 22.694], [4.654, 8.885, 24.703], [8.006, 2.681, 17.524], [6.398, 6.038, 22.694], [6.491, 9.829, 19.945], [6.401, 8.566, 22.884], [1.033, 2.075, 21.005], [9.903, 6.036, 22.689], [8.152, 7.45, 23.173], [6.402, 4.783, 24.278], [8.587, 6.512, 17.188], [2.967, 3.253, 19.411], [9.906, 6.291, 20.609], [4.162, 9.272, 16.174], [6.515, 5.9, 20.552], [1.156, 3.636, 24.699], [2.904, 6.037, 22.692], [4.657, 0.828, 24.652], [5.812, 4.074, 14.772], [8.155, 6.075, 24.643], [4.163, 4.71, 15.706], [7.88, 8.667, 19.286], [9.904, 3.312, 22.884], [4.653, 7.447, 23.175], [1.155, 2.198, 23.172], [9.904, 4.784, 24.273], [0.398, 4.714, 19.953], [6.434, 1.179, 20.455], [2.017, 8.082, 18.406], [4.652, 2.197, 23.176], [6.402, 0.789, 22.692], [9.686, 2.766, 18.553], [10.047, 4.216, 10.216], [1.507, 7.476, 14.368], [4.383, 4.075, 17.595], [7.502, 0.986, 13.893], [10.172, 8.056, 16.368], [1.277, 2.329, 16.596], [0.787, 5.405, 14.31], [6.169, 8.257, 15.651], [3.417, 1.222, 16.216], [9.81, 6.9, 13.016], [3.027, 4.182, 14.018], [10.174, 8.751, 14.207], [8.38, 4.795, 20.627], [3.939, 4.383, 19.057], [1.067, 4.249, 17.801], [2.662, 7.625, 16.227], [1.268, -0.235, 16.446], [9.98, 5.175, 16.297], [3.16, 5.719, 19.067], [2.015, 1.053, 16.927], [2.184, 0.842, 18.432]]}, "notes_on_the_results": {"known_limit": "Where our DFT code holds a lanthanide's 4f shell in the core, it uses pslibrary's PAW files with an added f projector. That projector was set by agreement with VASP, so a repeat in VASP isn't wholly independent. "}, "run_times": ["melt and quench of 2 cells with the learned potential PET-MAD, 64 runs (166 atoms): 2,978 to 6,451 s each on 4 vCPUs (AMD EPYC, Intel Xeon).", "r²SCAN relaxation in our DFT code, 128 runs (166 atoms): 169 to 1,270 s each on 16 vCPUs (AMD EPYC, Intel Xeon).", "HSE06 single point in our DFT code, 3 runs (166 atoms): 434 to 578 s each on 16 vCPUs (AMD EPYC)."]}